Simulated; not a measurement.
{"material": "Pb(001) on Nb₂O₅(110) (B-type pentoxide structure)", "family": "metal films on oxides and halides", "design": {"metal": "Pb(001)", "substrate": "Nb2O5(110)"}, "interface": "Pb(001) on Nb₂O₅(110) (B-type pentoxide structure)", "metal_structure": "fcc", "model": "A clean film on a clean face, at 0 K. It is strained to a common cell with at least six of its atoms to a layer, and never to a smaller one or a multiple of that, even where the two lattices match, so it usually meets the face at many different sites. The work of adhesion is the work to part them, or twice the metal's surface energy if that is less. The contact angle follows from it by the Young–Dupré equation.", "method": "r²SCAN+rVV10 with PAW at 450 eV, in the DFT code. The learned potential PET-MAD searched for the face's reconstruction and the film's placing, and DFT relaxed the lowest that it found, with the ceramic's lower half held and the film's outer layers rigid. There is no dipole correction. Each material's crystal and surface energy, and an insulator's band edges, were calculated once beforehand, and aren't among this design's timed runs.", "check_against_measurements": {"summary": "The work of adhesion was compared with published wetting, mostly read at second hand (Harding 1970, Ogino 1973, Li 1992, Gladkikh 2015, and others). Nearly all is of liquid drops, whose works were divided by 0.78, the median ratio of the liquids' measured tensions to the calculated surface energies. On 46 pairs, changes were 0.73 J/m² off, against 0.84 for predicting none, but changes of substrate alone were no better than predicting none, and Fe, Co and Ni on silica came out about 1 J/m² too low. So the least change is supported only for a change of metal. A single contact angle, fitted to all pairs, does better, at 0.60. Pairs that reacted in the laboratory were left out, though some are allowed here, such as Ti on MgO. The angle was not scored, and the height and the barrier are unchecked. Three pairs that were found later, on Y₂O₃ and BaTiO₃, were missed by 0.4 to 0.6 J/m², and leave those figures nearly as they are. Only 16 of the listed crystals were compared, so the rest are unchecked, as are films of Sb, Bi and compounds.", "properties": {"work of adhesion": {"bar": "missed, with an error in a change of 0.73 J/m² where at most 0.45 was allowed, and 73% of signs right where 80% were needed", "least_change_taken_as_resolved": "0.8 J/m²"}}, "failed": {"a work of adhesion's change between two substrates": "an error in a change of 0.68 J/m², against a bar of 0.45 and 0.60 for predicting no change"}}, "warnings": ["There is no Hubbard U, and no spin unless the metal is a magnet, so electrons that pass to the oxide's cations are poorly described."], "work_of_adhesion_J_per_m2": 0.5, "work_to_part_J_per_m2": 0.5, "work_to_part_before_sides_relax_J_per_m2": 0.65, "work_to_part_by_PET_MAD_J_per_m2": 0.31, "given_back_as_sides_relax_J_per_m2": {"film": 0.04, "ceramic": 0.11}, "contact_angle_degrees": 85, "metal_surface_energy_J_per_m2": 0.47, "ceramic_surface_energy_mean_of_both_faces_J_per_m2": 1.24, "first_layer_above_highest_ceramic_atom_angstrom": 2.35, "first_layer_to_nearest_ceramic_atom": {"Pb–O": {"least_angstrom": 2.61, "mean_angstrom": 3.0, "film_atoms": 6, "film_atoms_near_the_least": 2, "near_means_within_angstrom": 0.35}, "Pb–Nb": {"least_angstrom": 3.1, "mean_angstrom": 3.61, "film_atoms": 6, "film_atoms_near_the_least": 2, "near_means_within_angstrom": 0.35}}, "in_the_top_angstrom_of_a_cell_of_the_bare_face": "2 O and 1 Nb", "area_angstrom2": 73.6, "film_principal_strains": [0.0427, -0.0415], "angle_as_laid_between_film_shortest_in_plane_bond_and_face_shortest_repeat_degrees": 17.9, "k_mesh": [4, 3, 1], "electron_barrier_with_HSE06_edges_eV": 1.03, "ceramic_HSE06_gap_on_its_mesh_eV": 4.18, "barrier_range_over_the_middle_atoms_eV": 0.68, "barrier_definition": "The bulk's HSE06 conduction edge, lined up on the electrostatic potential at the slab's middle atoms, less the slab's r²SCAN+rVV10 Fermi level. The range is the span of those atoms' line-ups. That span is between single sites of a thin, relaxed slab, and isn't the mean's error. In 173 test designs the innermost atoms alone moved the mean by at most about 0.25 eV.", "bulk_HSE06_and_r2SCAN_edges_seconds_on_16_CPUs": 34, "crystals": ["Nb₂O₅ is indexed in C2/c, with a = 12.775 Å, b = 4.868 Å, c = 5.549 Å, β = 105.1°, as DFT relaxed it. It started from the Crystallography Open Database's entry 1528678, which PET-MAD relaxed first."], "structure_relaxed_by_PET_MAD": {"cell_angstrom": [[-1.66, 6.631, 0.0], [-11.097, 0.0, 0.0], [0.0, 0.0, 29.384]], "elements": ["O", "O", "Nb", "Nb", "O", "O", "O", "O", "O", "O", "Nb", "Nb", "O", "O", "O", "O", "Nb", "Nb", "O", "O", "O", "O", "O", "O", "Nb", "Nb", "O", "O", "O", "O", "Nb", "Nb", "O", "O", "O", "O", "O", "O", "Nb", "Nb", "O", "O", "O", "O", "Nb", "Nb", "O", "O", "O", "O", "O", "O", "Nb", "Nb", "O", "O", "Pb", "Pb", "Pb", "Pb", "Pb", "Pb", "Pb", "Pb", "Pb", "Pb", "Pb", "Pb", "Pb", "Pb", "Pb", "Pb", "Pb", "Pb", "Pb", "Pb", "Pb", "Pb", "Pb", "Pb"], "positions_angstrom": [[-5.897, 4.59, 5.5], [-11.446, 4.59, 5.5], [-5.351, 2.82, 6.123], [-10.9, 2.82, 6.123], [-5.31, 0.98, 5.635], [-10.859, 0.98, 5.635], [-2.848, 0.565, 6.574], [-8.396, 0.565, 6.574], [-3.672, 3.055, 6.653], [-9.22, 3.055, 6.653], [-6.205, 6.073, 6.728], [-11.754, 6.073, 6.728], [-0.984, 2.692, 7.504], [-6.533, 2.692, 7.504], [-2.113, 5.454, 7.614], [-7.662, 5.454, 7.614], [-2.621, 1.779, 7.975], [-8.17, 1.779, 7.975], [-4.952, 5.135, 8.11], [-10.501, 5.135, 8.11], [-4.486, 0.92, 8.455], [-10.035, 0.92, 8.455], [-1.688, 0.566, 9.093], [-7.237, 0.566, 9.093], [-3.516, 5.09, 9.238], [-9.064, 5.09, 9.238], [-3.047, 3.235, 9.247], [-8.596, 3.235, 9.247], [-5.771, 2.894, 10.301], [-11.319, 2.899, 10.293], [-5.403, 1.097, 10.18], [-10.946, 1.106, 10.181], [-1.645, 5.552, 10.272], [-7.19, 5.544, 10.299], [-4.394, 5.231, 10.993], [-9.945, 5.238, 10.979], [-3.904, 1.028, 11.291], [-9.454, 1.05, 11.279], [-6.282, 4.412, 11.494], [-11.803, 4.451, 11.466], [-1.158, 0.706, 11.783], [-6.711, 0.734, 11.772], [-2.298, 3.484, 12.052], [-7.832, 3.488, 12.146], [-2.699, 0.123, 12.551], [-8.24, 0.154, 12.567], [-5.129, 3.142, 12.901], [-10.725, 3.172, 12.915], [-6.039, 5.606, 12.914], [-11.616, 5.651, 12.863], [-3.538, 5.284, 13.836], [-9.118, 5.343, 13.754], [-3.464, 3.364, 13.445], [-9.086, 3.439, 13.511], [-2.958, 1.494, 13.916], [-8.524, 1.518, 13.941], [-13.505, 5.941, 15.962], [-14.301, 9.339, 16.249], [-17.873, 8.252, 16.19], [-21.19, 7.177, 16.293], [-17.036, 4.966, 15.974], [-22.012, 10.477, 16.578], [-11.473, 4.868, 18.69], [-12.238, 8.222, 18.71], [-15.668, 7.126, 18.438], [-18.974, 6.016, 18.699], [-16.53, 10.476, 18.458], [-19.826, 9.333, 18.689], [-13.52, 6.075, 21.407], [-14.35, 9.391, 21.407], [-17.772, 8.286, 21.407], [-21.194, 7.18, 21.407], [-16.942, 4.97, 21.407], [-22.024, 10.496, 21.407], [-11.393, 4.97, 23.884], [-12.223, 8.286, 23.884], [-15.646, 7.18, 23.884], [-19.068, 6.075, 23.884], [-16.476, 10.496, 23.884], [-19.898, 9.391, 23.884]]}, "structure_relaxed_by_DFT": {"cell_angstrom": [[-1.66, 6.631, 0.0], [-11.097, 0.0, 0.0], [0.0, 0.0, 29.384]], "elements": ["O", "O", "Nb", "Nb", "O", "O", "O", "O", "O", "O", "Nb", "Nb", "O", "O", "O", "O", "Nb", "Nb", "O", "O", "O", "O", "O", "O", "Nb", "Nb", "O", "O", "O", "O", "Nb", "Nb", "O", "O", "O", "O", "O", "O", "Nb", "Nb", "O", "O", "O", "O", "Nb", "Nb", "O", "O", "O", "O", "O", "O", "Nb", "Nb", "O", "O", "Pb", "Pb", "Pb", "Pb", "Pb", "Pb", "Pb", "Pb", "Pb", "Pb", "Pb", "Pb", "Pb", "Pb", "Pb", "Pb", "Pb", "Pb", "Pb", "Pb", "Pb", "Pb", "Pb", "Pb"], "positions_angstrom": [[-5.897, 4.59, 5.5], [-11.446, 4.59, 5.5], [-5.351, 2.82, 6.123], [-10.9, 2.82, 6.123], [-5.31, 0.98, 5.635], [-10.859, 0.98, 5.635], [-2.848, 0.565, 6.574], [-8.396, 0.565, 6.574], [-3.672, 3.055, 6.653], [-9.22, 3.055, 6.653], [-6.205, 6.073, 6.728], [-11.754, 6.073, 6.728], [-0.984, 2.692, 7.504], [-6.533, 2.692, 7.504], [-2.113, 5.454, 7.614], [-7.662, 5.454, 7.614], [-2.621, 1.779, 7.975], [-8.17, 1.779, 7.975], [-4.952, 5.135, 8.11], [-10.501, 5.135, 8.11], [-4.486, 0.92, 8.455], [-10.035, 0.92, 8.455], [-1.688, 0.566, 9.093], [-7.237, 0.566, 9.093], [-3.516, 5.09, 9.238], [-9.064, 5.09, 9.238], [-3.047, 3.235, 9.247], [-8.596, 3.235, 9.247], [-5.757, 2.901, 10.262], [-11.313, 2.909, 10.259], [-5.391, 1.092, 10.198], [-10.957, 1.107, 10.192], [-1.652, 5.542, 10.25], [-7.199, 5.537, 10.266], [-4.391, 5.22, 10.95], [-9.948, 5.23, 10.949], [-3.907, 1.003, 11.264], [-9.461, 1.032, 11.255], [-6.282, 4.4, 11.467], [-11.827, 4.433, 11.465], [-1.162, 0.709, 11.751], [-6.714, 0.735, 11.743], [-2.289, 3.49, 12.078], [-7.825, 3.491, 12.11], [-2.672, 0.088, 12.585], [-8.23, 0.137, 12.569], [-5.14, 3.15, 12.876], [-10.731, 3.174, 12.89], [-6.042, 5.615, 12.862], [-11.622, 5.656, 12.839], [-3.564, 5.293, 13.805], [-9.137, 5.349, 13.735], [-3.491, 3.371, 13.47], [-9.088, 3.43, 13.479], [-2.977, 1.471, 13.861], [-8.536, 1.52, 13.888], [-13.412, 6.105, 16.07], [-14.377, 9.454, 16.221], [-17.783, 8.369, 16.201], [-21.21, 7.132, 16.294], [-17.061, 4.98, 16.108], [-21.956, 10.439, 16.553], [-11.432, 4.902, 18.644], [-12.269, 8.236, 18.678], [-15.652, 7.24, 18.452], [-18.992, 6.018, 18.654], [-16.515, 10.581, 18.532], [-19.791, 9.336, 18.666], [-13.523, 6.064, 21.269], [-14.353, 9.38, 21.269], [-17.775, 8.275, 21.269], [-21.197, 7.17, 21.269], [-16.945, 4.959, 21.269], [-22.028, 10.485, 21.269], [-11.396, 4.959, 23.746], [-12.226, 8.275, 23.746], [-15.649, 7.17, 23.746], [-19.071, 6.064, 23.746], [-16.479, 10.485, 23.746], [-19.901, 9.38, 23.746]]}, "run_times": ["search of a film's placings with PET-MAD (80 atoms): 54 s on 16 vCPUs (Intel Xeon).", "r²SCAN+rVV10 relaxation of a slab, 5 runs (24 to 80 atoms): 37 to 204 s each on 16 vCPUs (AMD EPYC, Intel Xeon).", "r²SCAN+rVV10 levels of a slab (80 atoms): 53 s on 16 vCPUs (AMD EPYC)."]}